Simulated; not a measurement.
{"formula": "CuSnSbO6", "space_group": "P4_2nm", "property": "electric field gradients and quadrupole couplings", "method": {"name": "r²SCAN", "program": "dft", "known_error": "In our tests on 74 crystals, none a known magnet or with a U, 83 quadrupole couplings lay typically 10% from the measured ones, but small ones can be far off, and in four salts with nearly degenerate d orbitals Fe's Mössbauer splittings were mostly 1.6 to 3 times too large."}, "notes": ["The gradients are for atoms at rest. Vzz is the tensor's principal value of largest size. A coupling is the size of eQVzz/h, for the isotope's tabulated quadrupole moment Q (Stone, IAEA, INDC(NDS)-0833, 2021). A site's number counts its element's sites in the structure's order.", "Spin–orbit coupling is left out, which can move the gradients at and beside Sn and Sb. In our tests it moved some heavy elements' by next to nothing, and Bi's in Bi₂Se₃ by over half.", "The gradients are those of the magnetic state, whose order, uneven filling of the orbitals or slight distortion can give a site a gradient or an asymmetry that the structure's symmetry forbids. Where it makes a site's atoms differ, the largest is given. An NQR line leaves out the hyperfine field of that order, which would split it.", "The remaining notes are on the crystal's structure and ground state.", "r²SCAN can choose the wrong magnetic order, or give one to a crystal that really has none."], "caution": "Some of these results are doubtful; see the notes after them.", "structure": {"cell": {"a": 4.647, "c": 9.301}, "sites": [["Cu", "2a", 0, 0, 0], ["Sn", "2a", 0, 0, 0.3324], ["Sb", "2a", 0, 0, 0.6663], ["O", "4c", 0.1881, 0.1881, 0.8325], ["O", "4c", 0.1974, 0.1974, 0.5044], ["O", "4c", 0.1969, 0.1969, 0.1628]], "relaxed_in": "r²SCAN", "starting_structure": "a calculated one from the Alexandria database"}, "values": {"sites": {"Cu": {"Vzz_1e21_V_per_m2": 0.4, "asymmetry": 0.79, "Vzz_axis": "along c", "isotope": "63Cu", "quadrupole_coupling_size_MHz": 2.11, "highest_NQR_line_MHz": 1.16}, "Sn": {"Vzz_1e21_V_per_m2": -5.38, "asymmetry": 0.98}, "Sb": {"Vzz_1e21_V_per_m2": -5.39, "asymmetry": 0.43, "isotope": "121Sb", "quadrupole_coupling_size_MHz": 70.7, "highest_NQR_line_MHz": 20.5}, "O1": {"Vzz_1e21_V_per_m2": -12.0, "asymmetry": 0.21, "isotope": "17O", "quadrupole_coupling_size_MHz": 7.43, "highest_NQR_line_MHz": 2.21}, "O2": {"Vzz_1e21_V_per_m2": -13.5, "asymmetry": 0.32, "isotope": "17O", "quadrupole_coupling_size_MHz": 8.36, "highest_NQR_line_MHz": 2.46}, "O3": {"Vzz_1e21_V_per_m2": -12.3, "asymmetry": 0.39, "isotope": "17O", "quadrupole_coupling_size_MHz": 7.61, "highest_NQR_line_MHz": 2.22}}}, "ground_state": {"method": "r²SCAN", "program": "dft", "energy_above_hull_meV_per_atom": 28, "magnetic_order": "antiferromagnetic"}, "notes_on_the_results": {"notes": ["By Löwdin's projections, Cu's d orbitals hold 8.96 electrons, and dxy + dx²−y² − (dxz + dyz)/2 − dz² is +0.04, with z along the axis of Vzz. These counts move charge from anions to cations, so they compare only between sites with like neighbours, and to about 0.03 electron. A positive imbalance makes Vzz more positive, but uneven p orbitals, which aren't counted, often outweigh it.", "Where the asymmetry is near 1, Vzz's sign and axis say little.", "The remaining notes are on the crystal's structure and ground state.", "Without a U, the gap in r²SCAN of a compound with moments on an open d shell can be several times too narrow."]}, "run_times": {"this_property": ["r²SCAN single point with electric field gradients (36 atoms, 90 k-points, spin-polarised): 53 s on 16 vCPUs (AMD EPYC).", "r²SCAN single point (36 atoms, 90 k-points, spin-polarised): 77 s on 16 vCPUs (AMD EPYC).", "Together these used 35 vCPU-minutes."]}}